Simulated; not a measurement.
{"material": "PtAl₂ on Ge(111)", "family": "metallic compounds on silicon and germanium", "design": {"semiconductor": "Ge", "face": "(111)", "contact": "PtAl2"}, "name": "PtAl₂ on Ge(111)", "semiconductor": "Ge", "semiconductor_face": "(111)", "contact": "PtAl2", "contact_structure": "relaxed from COD 9009032", "contact_space_group": "Fm-3m", "spin": "none, so any magnetic order is left out", "terminating_element": null, "segregated_element": null, "method": "Periodic cells of alternating semiconductor and contact, each with two interfaces and its own orientation of the contact, which takes the strain. The learned potential PET-MAD chose each cell's endings and arrangement. Our DFT code then relaxed all but the semiconductor's middle in r²SCAN (PAW, 480 eV). A barrier joins r²SCAN's Fermi level to the bulk's HSE06 band edges through the electrostatic potential in that middle, with spin–orbit coupling in the valence edge. It and the interface energy are means of the cell's two interfaces. The interface energy is against the bulk semiconductor and the strained contact, whose strain energy is the learned potential's, at the chemical potentials given, which are in the middle of any range that is left free, and against the pure element for any added atoms. That with no reservoir has each cell at the potentials that favour it least, of those that the two crystals allow. A relaxation has settled once its forces are under 0.12 eV/Å and the next step promises under 0.03 eV, or once they are under 0.35 eV/Å and two steps have gained under 0.03 eV.", "check_against_measurements": {"summary": "This method failed its comparison with measurements on such contacts. Against published barriers of 12 compound contacts on Si and Ge, half of them sputtered nitrides and most with one reading, it was 0.30 eV off (root mean square). The difference between two contacts was 0.36 eV off, which is worse than the 0.26 eV of predicting none, and had the right sign in only 7 of 18 pairs that differ by 0.2 eV or more. Three of the nitrides, including the worst miss, had an amorphous layer at the interface, which the calculation lacks, but it fails without them too. SiGe and interface energies are unchecked. So these values are this method's, and aren't known to be a real contact's.", "properties": {}}, "known_limit": "In the comparison with measurements, six of the seven contacts on Ge whose electron barriers were calculated under 0.35 eV measure 0.49 to 0.60 eV. So a low calculated electron barrier on Ge, or a high one for holes, is probably not a real contact's.", "notes": ["every interface is clean and at 0 K; the search lets the outer 3 to 4 Å of each crystal mix, which for a reactive metal can take up most or all of the contact, as that may be only 11 Å thick", "the search is short and can miss the lowest arrangement, and the barriers have no image lowering or band bending", "the k-mesh is shifted to leave out the zone's centre, so states at a band's very edge aren't sampled; a negative barrier means that the Fermi level lies in the band, and its size is rough", "VASP supplied the band edges' small steps from the k-mesh to the true extrema, and the spin–orbit shift"], "caution": "Some of these results are doubtful; see the notes after them.", "electron_barrier_eV": 0.68, "hole_barrier_eV": -0.02, "hse06_band_gap_eV": 0.65, "interface_energy_J_per_m2": 0.61, "interface_energy_with_no_reservoir_J_per_m2": 1.45, "values_are": "means over the cells", "cells_without_a_result": 0, "barrier_standard_error_eV": 0.1, "barrier_standard_error_is": "from the 0.14 eV by which such a contact's cells usually scatter", "chemical_potentials_against_the_elements_eV": {"Ge": 0.0, "Pt": -1.45, "Al": -0.73}, "cells": [{"contact_face": "(111)", "contact_strains_percent": [-3.9, -3.9], "area_angstrom2": 41.8, "formula": "Al24Ge42Pt15", "electron_barrier_eV": 0.63, "hole_barrier_eV": 0.03, "interface_energy_J_per_m2": 0.6, "k_mesh": [4, 4, 1], "largest_force_eV_per_angstrom": 0.059, "relaxation_settled": true, "thickest_mixed_layer_angstrom": 0.0, "contact_atoms": 39, "contact_atoms_over_3.6_angstrom_from_the_semiconductors": 27, "structure_from_the_learned_potential": {"lattice_angstrom": [[0.0, 6.951, 0.0], [-6.02, -3.476, 0.0], [-2.025, -3.48, 38.362]], "species": ["Al", "Al", "Al", "Al", "Al", "Al", "Pt", "Pt", "Pt", "Ge", "Ge", "Ge", "Ge", "Ge", "Ge", "Ge", "Ge", "Ge", "Ge", "Ge", "Ge", "Ge", "Ge", "Ge", "Ge", "Ge", "Ge", "Ge", "Ge", "Ge", "Ge", "Ge", "Ge", "Ge", "Ge", "Ge", "Ge", "Ge", "Ge", "Ge", "Ge", "Ge", "Ge", "Ge", "Ge", "Ge", "Ge", "Ge", "Ge", "Ge", "Ge", "Pt", "Pt", "Pt", "Al", "Al", "Al", "Al", "Al", "Al", "Pt", "Pt", "Pt", "Al", "Al", "Al", "Al", "Al", "Al", "Pt", "Pt", "Pt", "Al", "Al", "Al", "Al", "Al", "Al", "Pt", "Pt", "Pt"], "cartesian_positions_angstrom": [[-6.003, -1.14, -14.619], [-1.99, 5.811, -14.619], [-3.996, 2.335, -14.619], [-3.998, 4.648, -12.98], [-1.991, 1.172, -12.98], [-6.004, 1.172, -12.98], [-1.993, 5.807, -12.09], [-6.006, -1.144, -12.09], [-4.0, 2.331, -12.09], [-3.998, 0.013, -11.101], [-1.992, 3.488, -11.101], [-6.005, 3.488, -11.1], [-2.002, 3.476, -8.629], [-4.005, -0.0, -8.628], [-6.014, 3.472, -8.628], [-4.01, 4.634, -7.79], [-1.999, 1.159, -7.79], [-6.014, 1.155, -7.79], [-2.007, 1.158, -5.325], [-4.013, -2.317, -5.325], [0.0, 4.634, -5.325], [0.0, 2.317, -4.506], [-2.007, 5.793, -4.506], [-4.013, 2.317, -4.506], [0.0, 2.317, -2.048], [-2.007, -1.158, -2.048], [-4.013, 2.317, -2.048], [-4.013, 0.0, -1.229], [0.0, 6.951, -1.229], [-2.007, 3.476, -1.229], [-4.013, 0.0, 1.229], [0.0, 0.0, 1.229], [-2.007, 3.476, 1.229], [-2.007, 1.158, 2.048], [-4.013, 4.634, 2.048], [0.0, 4.634, 2.048], [-2.007, 1.158, 4.506], [-4.013, -2.317, 4.506], [0.0, 4.634, 4.506], [0.0, 2.317, 5.325], [-2.007, 5.793, 5.325], [-4.013, 2.317, 5.325], [-2.012, 5.791, 7.791], [-4.017, 2.317, 7.791], [-6.023, -1.16, 7.791], [-2.01, 3.474, 8.629], [-6.025, 3.474, 8.629], [-4.018, -0.0, 8.629], [-2.008, 3.495, 11.102], [-6.021, -3.457, 11.102], [-4.014, 0.019, 11.102], [-4.014, -2.297, 12.097], [-2.007, 1.178, 12.098], [-6.02, 1.178, 12.098], [-6.021, -1.14, 12.987], [-4.014, 2.336, 12.987], [-2.008, -1.14, 12.987], [-4.013, -2.3, 14.624], [-2.006, 1.176, 14.624], [-6.02, 1.176, 14.624], [-4.013, 2.334, 15.604], [-6.02, -1.142, 15.604], [-2.007, -1.142, 15.604], [-6.02, -3.458, 16.592], [-2.007, 3.493, 16.592], [-4.013, 0.018, 16.592], [-4.014, 2.332, 18.207], [-6.02, -1.143, 18.207], [-2.007, -1.143, 18.207], [-6.021, -3.461, 19.186], [-2.007, 3.49, 19.186], [-4.014, 0.015, 19.186], [-2.007, 1.174, 20.163], [-4.014, -2.301, 20.163], [-6.021, 1.174, 20.163], [-6.021, -3.462, 21.778], [-2.008, 3.49, 21.778], [-4.014, 0.014, 21.778], [-2.008, 1.172, 22.769], [-4.015, -2.304, 22.769], [-6.021, 1.172, 22.769]]}, "structure_relaxed_in_r2scan": {"lattice_angstrom": [[0.0, 6.951, 0.0], [-6.02, -3.476, 0.0], [-1.974, -3.503, 38.276]], "species": ["Al", "Al", "Al", "Al", "Al", "Al", "Pt", "Pt", "Pt", "Ge", "Ge", "Ge", "Ge", "Ge", "Ge", "Ge", "Ge", "Ge", "Ge", "Ge", "Ge", "Ge", "Ge", "Ge", "Ge", "Ge", "Ge", "Ge", "Ge", "Ge", "Ge", "Ge", "Ge", "Ge", "Ge", "Ge", "Ge", "Ge", "Ge", "Ge", "Ge", "Ge", "Ge", "Ge", "Ge", "Ge", "Ge", "Ge", "Ge", "Ge", "Ge", "Pt", "Pt", "Pt", "Al", "Al", "Al", "Al", "Al", "Al", "Pt", "Pt", "Pt", "Al", "Al", "Al", "Al", "Al", "Al", "Pt", "Pt", "Pt", "Al", "Al", "Al", "Al", "Al", "Al", "Pt", "Pt", "Pt"], "cartesian_positions_angstrom": [[-6.012, -1.142, -14.592], [-1.999, 5.809, -14.592], [-4.006, 2.334, -14.592], [-4.019, 4.653, -12.934], [-2.012, 1.177, -12.934], [-6.026, 1.178, -12.934], [-2.0, 5.804, -12.053], [-6.014, -1.147, -12.053], [-4.007, 2.329, -12.053], [-3.976, -0.005, -11.076], [-1.969, 3.471, -11.076], [-5.982, 3.47, -11.076], [-2.016, 3.479, -8.613], [-4.022, 0.004, -8.613], [-6.029, 3.479, -8.613], [-4.013, 4.632, -7.798], [-2.005, 1.157, -7.798], [-6.019, 1.156, -7.798], [-2.007, 1.158, -5.325], [-4.013, -2.317, -5.325], [0.0, 4.634, -5.325], [0.0, 2.317, -4.506], [-2.007, 5.793, -4.506], [-4.013, 2.317, -4.506], [0.0, 2.317, -2.048], [-2.007, -1.158, -2.048], [-4.013, 2.317, -2.048], [-4.013, 0.0, -1.229], [0.0, 6.951, -1.229], [-2.007, 3.476, -1.229], [-4.013, 0.0, 1.229], [0.0, 0.0, 1.229], [-2.007, 3.476, 1.229], [-2.007, 1.158, 2.048], [-4.013, 4.634, 2.048], [0.0, 4.634, 2.048], [-2.007, 1.158, 4.506], [-4.013, -2.317, 4.506], [0.0, 4.634, 4.506], [0.0, 2.317, 5.325], [-2.007, 5.793, 5.325], [-4.013, 2.317, 5.325], [-2.008, 5.8, 7.803], [-4.014, 2.325, 7.803], [-6.021, -1.151, 7.803], [-1.997, 3.479, 8.624], [-6.011, 3.479, 8.624], [-4.004, 0.003, 8.624], [-2.05, 3.511, 11.093], [-6.064, -3.44, 11.093], [-4.057, 0.035, 11.093], [-4.025, -2.298, 12.083], [-2.018, 1.178, 12.083], [-6.032, 1.178, 12.083], [-6.02, -1.145, 12.967], [-4.013, 2.33, 12.967], [-2.007, -1.145, 12.967], [-4.033, -2.294, 14.624], [-2.027, 1.181, 14.624], [-6.04, 1.181, 14.624], [-4.026, 2.337, 15.574], [-6.033, -1.139, 15.574], [-2.02, -1.139, 15.574], [-6.025, -3.46, 16.579], [-2.011, 3.492, 16.579], [-4.018, 0.016, 16.579], [-4.01, 2.328, 18.184], [-6.017, -1.148, 18.184], [-2.003, -1.148, 18.184], [-6.013, -3.466, 19.16], [-2.0, 3.485, 19.16], [-4.006, 0.009, 19.16], [-1.996, 1.166, 20.136], [-4.002, -2.31, 20.136], [-6.009, 1.166, 20.136], [-5.998, -3.477, 21.74], [-1.985, 3.475, 21.74], [-3.991, -0.001, 21.74], [-1.976, 1.153, 22.744], [-3.982, -2.323, 22.744], [-5.989, 1.153, 22.744]]}}, {"contact_face": "(111)", "contact_strains_percent": [-3.9, -3.9], "area_angstrom2": 41.8, "formula": "Al24Ge42Pt15", "electron_barrier_eV": 0.72, "hole_barrier_eV": -0.07, "interface_energy_J_per_m2": 0.63, "k_mesh": [4, 4, 1], "largest_force_eV_per_angstrom": 0.052, "relaxation_settled": true, "thickest_mixed_layer_angstrom": 0.0, "contact_atoms": 39, "contact_atoms_over_3.6_angstrom_from_the_semiconductors": 27, "structure_from_the_learned_potential": {"lattice_angstrom": [[0.0, 6.951, 0.0], [-6.02, -3.476, 0.0], [-2.015, -3.481, 38.397]], "species": ["Al", "Al", "Al", "Al", "Al", "Al", "Pt", "Pt", "Pt", "Ge", "Ge", "Ge", "Ge", "Ge", "Ge", "Ge", "Ge", "Ge", "Ge", "Ge", "Ge", "Ge", "Ge", "Ge", "Ge", "Ge", "Ge", "Ge", "Ge", "Ge", "Ge", "Ge", "Ge", "Ge", "Ge", "Ge", "Ge", "Ge", "Ge", "Ge", "Ge", "Ge", "Ge", "Ge", "Ge", "Ge", "Ge", "Ge", "Ge", "Ge", "Ge", "Pt", "Pt", "Pt", "Al", "Al", "Al", "Al", "Al", "Al", "Pt", "Pt", "Pt", "Al", "Al", "Al", "Al", "Al", "Al", "Pt", "Pt", "Pt", "Al", "Al", "Al", "Al", "Al", "Al", "Pt", "Pt", "Pt"], "cartesian_positions_angstrom": [[-6.012, 1.171, -14.64], [-4.005, 4.646, -14.64], [-1.999, 1.171, -14.64], [-6.012, -1.144, -13.0], [-1.999, 5.807, -13.0], [-4.006, 2.332, -13.0], [-2.0, 1.174, -12.111], [-6.013, 1.174, -12.111], [-4.006, 4.649, -12.111], [-6.013, 3.49, -11.118], [-2.0, 3.49, -11.118], [-4.007, 0.015, -11.118], [-6.014, 3.475, -8.638], [-2.0, 3.475, -8.638], [-4.007, -0.001, -8.638], [-2.001, 1.158, -7.794], [-6.014, 1.158, -7.794], [-4.007, 4.634, -7.794], [-2.007, 1.158, -5.325], [-4.013, -2.317, -5.325], [0.0, 4.634, -5.325], [0.0, 2.317, -4.506], [-2.007, 5.793, -4.506], [-4.013, 2.317, -4.506], [0.0, 2.317, -2.048], [-2.007, -1.158, -2.048], [-4.013, 2.317, -2.048], [-4.013, 0.0, -1.229], [0.0, 6.951, -1.229], [-2.007, 3.476, -1.229], [-4.013, 0.0, 1.229], [0.0, 0.0, 1.229], [-2.007, 3.476, 1.229], [-2.007, 1.158, 2.048], [-4.013, 4.634, 2.048], [0.0, 4.634, 2.048], [-2.007, 1.158, 4.506], [-4.013, -2.317, 4.506], [0.0, 4.634, 4.506], [0.0, 2.317, 5.325], [-2.007, 5.793, 5.325], [-4.013, 2.317, 5.325], [-4.018, 2.32, 7.795], [-2.011, 5.793, 7.795], [-6.022, -1.157, 7.795], [-4.016, 0.003, 8.636], [-2.01, 3.476, 8.636], [-6.025, 3.477, 8.636], [-4.018, 0.002, 11.117], [-2.011, 3.478, 11.117], [-6.025, -3.473, 11.117], [-6.024, -1.155, 12.117], [-4.018, 2.32, 12.117], [-2.011, -1.155, 12.117], [-6.023, 1.161, 13.004], [-4.017, -2.314, 13.004], [-2.01, 1.161, 13.004], [-6.022, -1.155, 14.643], [-2.009, 5.796, 14.643], [-4.016, 2.321, 14.643], [-6.022, 1.161, 15.62], [-4.015, 4.637, 15.62], [-2.008, 1.161, 15.62], [-2.008, 3.479, 16.608], [-6.022, 3.479, 16.608], [-4.015, 0.004, 16.608], [-6.022, 1.164, 18.223], [-4.015, 4.639, 18.223], [-2.008, 1.164, 18.223], [-2.008, 3.48, 19.204], [-6.021, 3.48, 19.204], [-4.014, 0.004, 19.204], [-4.014, 2.322, 20.18], [-2.008, 5.798, 20.18], [-6.021, -1.154, 20.18], [-2.007, 3.483, 21.794], [-6.021, 3.483, 21.794], [-4.014, 0.007, 21.794], [-4.013, 2.324, 22.788], [-2.007, 5.799, 22.788], [-6.02, -1.152, 22.788]]}, "structure_relaxed_in_r2scan": {"lattice_angstrom": [[0.0, 6.951, 0.0], [-6.02, -3.476, 0.0], [-2.062, -3.459, 38.352]], "species": ["Al", "Al", "Al", "Al", "Al", "Al", "Pt", "Pt", "Pt", "Ge", "Ge", "Ge", "Ge", "Ge", "Ge", "Ge", "Ge", "Ge", "Ge", "Ge", "Ge", "Ge", "Ge", "Ge", "Ge", "Ge", "Ge", "Ge", "Ge", "Ge", "Ge", "Ge", "Ge", "Ge", "Ge", "Ge", "Ge", "Ge", "Ge", "Ge", "Ge", "Ge", "Ge", "Ge", "Ge", "Ge", "Ge", "Ge", "Ge", "Ge", "Ge", "Pt", "Pt", "Pt", "Al", "Al", "Al", "Al", "Al", "Al", "Pt", "Pt", "Pt", "Al", "Al", "Al", "Al", "Al", "Al", "Pt", "Pt", "Pt", "Al", "Al", "Al", "Al", "Al", "Al", "Pt", "Pt", "Pt"], "cartesian_positions_angstrom": [[-6.008, 1.17, -14.629], [-4.001, 4.646, -14.629], [-1.994, 1.17, -14.629], [-6.002, -1.155, -12.973], [-1.989, 5.796, -12.973], [-3.996, 2.321, -12.973], [-2.0, 1.168, -12.101], [-6.013, 1.168, -12.101], [-4.006, 4.643, -12.101], [-6.043, 3.503, -11.09], [-2.03, 3.503, -11.09], [-4.037, 0.028, -11.09], [-6.032, 3.482, -8.612], [-2.018, 3.482, -8.612], [-4.025, 0.006, -8.612], [-2.009, 1.16, -7.793], [-6.022, 1.16, -7.793], [-4.015, 4.635, -7.793], [-2.007, 1.158, -5.325], [-4.013, -2.317, -5.325], [0.0, 4.634, -5.325], [0.0, 2.317, -4.506], [-2.007, 5.793, -4.506], [-4.013, 2.317, -4.506], [0.0, 2.317, -2.048], [-2.007, -1.158, -2.048], [-4.013, 2.317, -2.048], [-4.013, 0.0, -1.229], [0.0, 6.951, -1.229], [-2.007, 3.476, -1.229], [-4.013, 0.0, 1.229], [0.0, 0.0, 1.229], [-2.007, 3.476, 1.229], [-2.007, 1.158, 2.048], [-4.013, 4.634, 2.048], [0.0, 4.634, 2.048], [-2.007, 1.158, 4.506], [-4.013, -2.317, 4.506], [0.0, 4.634, 4.506], [0.0, 2.317, 5.325], [-2.007, 5.793, 5.325], [-4.013, 2.317, 5.325], [-4.009, 2.319, 7.795], [-2.002, 5.793, 7.795], [-6.014, -1.157, 7.795], [-3.998, -0.003, 8.617], [-1.991, 3.471, 8.617], [-6.005, 3.472, 8.617], [-3.974, -0.022, 11.097], [-1.967, 3.454, 11.097], [-5.98, -3.497, 11.097], [-6.01, -1.16, 12.116], [-4.004, 2.315, 12.116], [-1.997, -1.16, 12.116], [-6.02, 1.162, 12.99], [-4.013, -2.313, 12.99], [-2.007, 1.162, 12.99], [-6.006, -1.166, 14.645], [-1.993, 5.785, 14.645], [-4.0, 2.309, 14.645], [-6.014, 1.155, 15.606], [-4.007, 4.631, 15.606], [-2.0, 1.155, 15.606], [-2.007, 3.478, 16.605], [-6.02, 3.478, 16.605], [-4.014, 0.002, 16.605], [-6.027, 1.165, 18.213], [-4.02, 4.641, 18.213], [-2.014, 1.165, 18.213], [-2.018, 3.485, 19.188], [-6.031, 3.485, 19.188], [-4.024, 0.009, 19.188], [-4.029, 2.329, 20.163], [-2.022, 5.805, 20.163], [-6.036, -1.147, 20.163], [-2.032, 3.493, 21.771], [-6.046, 3.493, 21.771], [-4.039, 0.018, 21.771], [-4.047, 2.34, 22.77], [-2.041, 5.816, 22.77], [-6.054, -1.135, 22.77]]}}], "notes_on_the_results": {"notes": ["at hole barriers under 0.02 eV the Fermi level is inside r²SCAN's own valence band, whose holes may hold the barrier up", "the search could add or remove atoms at the chemical potentials given, as if from a reservoir, and the interface energy includes what that gained; had the two crystals been their only source, with pure elements left over, the same cells would give 1.45 J/m², or less if those elements reacted in turn"]}, "run_times": ["structure search with the learned potential PET-MAD, 3 runs (81 to 182 atoms): 475 to 918 s each on 16 vCPUs (AMD EPYC).", "r²SCAN relaxation in our DFT code, 2 runs (81 atoms): 61 to 62 s each on 16 vCPUs (AMD EPYC).", "r²SCAN single point in our DFT code (81 atoms): 115 s on 16 vCPUs (AMD EPYC).", "r²SCAN single point in our DFT code (81 atoms): 61 s on 16 vCPUs (AMD EPYC)."]}